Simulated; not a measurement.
{"formula": "KV(SO4)2", "space_group": "R-3", "property": "relaxed structure and formation energy", "method": {"name": "r²SCAN+U (U = 1 eV on V)", "program": "dft", "known_error": "On oxides and halides with a U in our tests, it missed measured formation enthalpies by 0.03 eV per atom and volumes by 1% on average. Its competing phases and elements may have used any of our builds. Put on one zero, their energies agreed within 0.13 meV per atom in nine of ten, but about one magnetic run in fifty ended in another state."}, "notes": ["A learned potential took the relaxation's first steps, and DFT finished it. No distortion of lower symmetry was looked for, except any that an order of spins or orbitals brings, so the crystal may be unstable against one.", "The hull is built from a list of measured and predicted phases of these elements, in the same method. Most of those were relaxed by a learned potential and then loosely by DFT, which in a few left the potential's cell as it was.", "The energies of the metals with a U, and of O₂, F₂ and Cl₂, each have a shift that is fitted to measured formation enthalpies.", "A label such as O1 counts that element's sites, in the structure's order.", "The formation energy is relative to bcc K, V's fitted energy, orthorhombic S₈ and O₂'s fitted energy.", "Our list of phases has no other structure of this formula, so none was compared.", "In our tests on oxides, the gap in r²SCAN with a U missed measured ones by 0.5 eV on average, and was about as often too wide as too narrow.", "r²SCAN+U can choose the wrong magnetic order, or give one to a crystal that really has none."], "caution": "Some of these results are doubtful; see the notes after them.", "structure": {"cell": {"a": 4.805, "c": 23.699}, "sites": [["K", "3a", 0, 0, 0], ["V", "3b", 0, 0, 0.5], ["S", "6c", 0, 0, 0.2381], ["O", "6c", 0, 0, 0.2993], ["O", "18f", 0.0287, 0.3902, 0.8834]], "relaxed_in": "r²SCAN+U (U = 1 eV on V)", "before_relaxation": {"source": "a calculated one from the Materials Project", "space_group": "R-3", "cell": {"a": 4.889, "c": 24.62}, "sites": [["K", "3a", 0, 0, 0], ["V", "3b", 0, 0, 0.5], ["S", "6c", 0, 0, 0.2366], ["O", "6c", 0, 0, 0.2959], ["O", "18f", 0.0294, 0.3966, 0.8826]]}}, "values": {"formation_energy_eV_per_atom": -1.979, "energy_above_hull_meV_per_atom": 0, "band_gap_eV": 1.68, "gap_is_direct": false, "least_direct_gap_eV": 1.82, "density_g_per_cm3": 2.97, "volume_Å3_per_atom": 13.16, "magnetic_order": "ferromagnetic", "kind_of_order_is_decided_in_this_method": false, "net_moment_μB_per_formula_unit": 2.0, "dimensions_of_bonding": 3, "is_polar": false, "nearest_neighbours_Å": {"S–O": 1.45, "V–O": 2.01, "K–O": 2.89}, "neighbours": {"K": "12 O (6 at 2.89 and 6 at 3.30 Å)", "V": "6 O at 2.01 Å [VO₆ octahedron]", "S": "4 O (1 at 1.45 and 3 at 1.49 Å)", "O1": "1 S at 1.45 Å and 3 K at 2.89 Å", "O2": "1 S at 1.49 Å, 1 V at 2.01 Å (S–O–V 136°) and 1 K at 3.30 Å"}, "shortest_distances_of_other_pairs_Å": {"K–S": 3.58}, "lowest_mixture_of_other_formulas": [{"formula": "V2(SO4)3", "space_group": "P2_1/c", "share_of_atoms": 0.708, "formation_energy_eV_per_atom": -1.86, "structure_is_from": "the Materials Project"}, {"formula": "K2SO4", "space_group": "Pnma", "share_of_atoms": 0.292, "formation_energy_eV_per_atom": -2.132, "structure_is_from": "the Materials Project"}], "energy_above_that_mixture_meV_per_atom": -40}, "notes_on_the_results": {"notes": ["The lowest orders that were compared lie within 1 meV per magnetic atom of each other, so in this method the crystal would order only below about 10 K, if at all, unless other pairs of spins couple more strongly.", "Through its 6 O, V shares corners with 6 S. Through its 4 O, S shares corners with 3 V. That count leaves out K.", "The relaxed crystal is itself among the listed phases, one from the Materials Project, and the Materials Project or the COD lists a sample in its space group.", "The magnetic order is undecided, since the lowest states are too close to rank with confidence.", "Occupations of the d shells' natural orbitals, out of 1 for each spin, with U = 1 eV on V: V, majority 0.99 × 2, 0.22 × 2, 0.14 and minority 0.19 × 2, 0.10, 0.06 × 2.", "The electrons with a U may settle in several states, and this is the lowest that a search found in this cell.", "The band gap is indirect, from the zone-boundary point k = (0, 0.5, 1) to Γ. Both edges of the gap belong to the majority spin. The least direct gap within one spin lies at the zone-boundary point k = (0, 0.5, 1). Here k is in the reciprocal axes of the conventional cell."]}, "run_times": {"relaxation_and_ground_state": ["r²SCAN+U single point, 9 runs: from 5 s (12 atoms, 32 k-points, light settings) to 14 s (24 atoms, 16 k-points, spin-polarised, light settings) on 4 vCPUs (AMD EPYC), summing to 82 s.", "r²SCAN+U single point, 2 runs (spin-polarised): 13 s (24 atoms, 128 k-points) and 14 s (12 atoms, 256 k-points) on 16 vCPUs (AMD EPYC).", "r²SCAN+U search for the lowest filling of the orbitals, 2 runs (12 atoms, 25 k-points, spin-polarised, light settings): 6 to 19 s each on 4 vCPUs (AMD EPYC).", "r²SCAN+U relaxation (12 atoms, 64 k-points, spin-polarised, 8 steps): 11 s on 16 vCPUs (AMD EPYC).", "r²SCAN+U single point with band energies, 2 runs (12 atoms, 256 k-points, spin-polarised): 10 s (bands at 27 k-points) and 15 s (bands at 69 k-points) on 16 vCPUs (AMD EPYC).", "Together these used 24 vCPU-minutes."]}}